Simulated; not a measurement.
{"formula": "ScPdCuIn", "space_group": "F-43m", "property": "optical response and colour of a metal", "method": {"name": "r²SCAN", "program": "dft", "known_error": "In our tests on 21 metals, its reflectance near 633 nm missed the measured one by 4 percentage points in the median, but by 19 to 28 in copper, TiN and AuAl₂, and in an earlier test by 38 in VN."}, "notes": ["The spectrum is that of independent particles, without local fields or spin–orbit coupling. The free electrons' damping isn't calculated, but taken as 0.1 eV. The transitions between bands are smeared by 0.1 eV, and their lifetimes, which would smooth peaks and dips, are left out.", "A reflectance is a flat surface's at normal incidence, and the colour is that of its mirror reflection in daylight. They and ε are means over polarisations. The film is free-standing and has that mean ε, and the sunlight is AM1.5G. The sphere is far smaller than the wavelength, and a value for a range is a mean over photon energy. The dip is the lowest clear local minimum from 390 to 750 nm, and its place is only rough.", "r²SCAN puts the filled d bands of Cu too high, so any transitions from them begin too low, in a true metal by some tenths of an eV.", "The lowest plasmon is taken as the first energy at which ε₁ rises through zero with an ε₂ under 2, or under 5 if that zero is sharp. The strongest peak of energy loss can lie far higher. Over 8 eV ε₁ often grazes zero, so the plasmon can be many eV wide, and another zero could have counted. Its energy hasn't been tested against measurement."], "structure": {"cell": {"a": 6.464}, "sites": [["Sc", "4a", 0, 0, 0], ["Pd", "4c", 0.25, 0.25, 0.25], ["Cu", "4d", 0.75, 0.75, 0.75], ["In", "4b", 0.5, 0.5, 0.5]], "relaxed_in": "r²SCAN", "starting_structure": "a calculated one from the Open Quantum Materials Database"}, "values": {"unscreened_plasma_energy_of_free_electrons_eV": 5.13, "lowest_plasmon_eV": 12.63, "interband_onset_eV": null, "reflectance_percent": {"450 nm": 29, "550 nm": 39, "633 nm": 64, "650 nm": 67}, "permittivity_at_633_nm": {"ε1": -7.3, "ε2": 7.6}, "dip_in_reflectance": {"wavelength_nm": 440, "reflectance_percent": 29}, "interband_ε2": {"0.5 eV": 73, "0.75 eV": 23, "1 eV": 16, "1.25 eV": 33, "1.5 eV": 22, "2 eV": 6.8, "3 eV": 7.9, "5 eV": 9.2}, "plasmonic_quality_−ε1/ε2_at_633_nm": 0.96, "colour_CIELAB": {"L*": 72, "a*": 13, "b*": 17, "C*": 22}, "sunlight_absorbed_by_an_opaque_piece_percent": 41, "daylight_through_a_10_nm_film_percent": 50, "absorption_of_a_small_sphere_in_water_um2_per_um3": {"400 to 700 nm": 23, "700 to 1350 nm": 5.4}, "mean_interband_ε2_from_800_to_2500_nm": 29}, "ground_state": {"method": "r²SCAN", "program": "dft", "energy_above_hull_meV_per_atom": 40, "magnetic_order": "none"}, "notes_on_the_results": {"notes": ["The mean ε₁ first rises through zero at 2.35 eV, but with an ε₂ of 7.0 that is too damped to count as a plasmon. The lowest zero that is sharp, or has little loss, is the plasmon at 12.63 eV.", "Up to 8 eV, the mean ε₂ of the transitions between bands has local peaks of 33 at 1.3 eV, 14 at 3.4 eV and 5.0 at 7.5 eV. It is already over 1 at 0.3 eV, the lowest energy that is looked at, so no onset is given. A clear window, in which it stays under 1 just above the plasmon, is looked for only where the plasmon lies under 5 eV.", "Between 0.5 and 5 eV, a small sphere of it in water absorbs with its most prominent peak at 2.14 eV, where its cross-section for each volume is 35 μm² per μm³ and ε is −2.9 + 6.6i. By 5 eV that cross-section has risen further, to 55. The sphere's plasmon needs ε₁ near −3.5 and a small ε₂."]}, "run_times": {"this_property": ["r²SCAN single point with independent-particle optics (4 atoms, 1,024 k-points, 63 bands, k·p interpolation between the k-points): 27 s on 4 vCPUs (AMD EPYC)."]}}